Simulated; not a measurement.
{"formula": "Tl3Rh3NpS8", "space_group": "R-3m", "property": "Bader charges", "method": {"name": "r²SCAN, with Bader's analysis of the density", "program": "our DFT code", "known_error": "In our tests on over 100 crystals, our DFT code's and VASP's mean charges of an element differed by 0.01 e in the median, and by about 0.3 e at most, in perchlorates, where our DFT code's match a calculation with all the electrons."}, "notes": ["Sites are numbered by element in the order of the structure's list, and are given only where an element's atoms differ by 0.05 e or more.", "A Bader charge is not an oxidation state: in a salt it's usually smaller, and in an alloy it also counts how the atoms share the space.", "Our own script averages the atoms' charges, and gives any maximum of the density on a bond between two like atoms of a non-metal or metalloid to those atoms.", "Electrons between the atoms, as in an electride, count as an atom's unless the density has a maximum there.", "The values leave out spin–orbit coupling.", "The remaining notes are on the crystal's structure and ground state.", "A partly filled 5f shell has several states in r²SCAN, and a calculation can end in one that is up to 0.1 eV per atom above the lowest, with another gap and another ranking of the magnetic orders.", "The ground state's moments on neptunium are the spins alone, without the orbital moments that spin–orbit coupling brings. The real moments on neptunium, and their order, may be quite different, or they may vanish.", "r²SCAN puts the filled 5f levels of neptunium too high and the empty ones too low, which can close a gap, and then makes its magnetic order unreliable.", "r²SCAN can give a metal moments that are too large, or that the real one lacks, and can choose the wrong order."], "caution": "The crystal's structure or ground state is in some doubt; see the notes after the results.", "values": {"mean_charges_e": {"Tl": 0.63, "Rh": 0.6, "Np": 1.96, "S": -0.7}, "charges_of_unlike_sites_e": {"S1": -0.59, "S2": -0.74}, "mean_basin_volumes_Å3": {"Tl": 28.2, "Rh": 14.4, "Np": 18.3, "S": 22.9}}, "structure": {"cell": {"a": 7.173, "c": 22.222}, "sites": [["Tl", "9d", 0.5, 0, 0.5], ["Rh", "9e", 0.5, 0, 0], ["Np", "3a", 0, 0, 0], ["S", "6c", 0, 0, 0.2797], ["S", "18h", 0.1511, 0.8489, 0.6034]], "relaxed_in": "r²SCAN", "starting_structure": "a calculated one from the Alexandria database"}, "ground_state": {"method": "r²SCAN", "program": "our DFT code", "energy_above_hull_meV_per_atom": 63, "magnetic_order": "ferromagnetic", "kind_of_order_is_decided_in_this_method": false}, "notes_on_the_results": {"notes": ["The remaining notes are on the crystal's structure and ground state.", "The magnetic order is undecided, since the lowest states are too close to rank with confidence.", "Spin–orbit coupling takes the ground state's density of states at the Fermi level from 0.20 to 0.32 per eV per atom."]}, "run_times": {"this_property": ["Our DFT code, r²SCAN single point with Bader charges (15 atoms, 288 k-points, spin-polarised): 2.2 min on 16 vCPUs (Intel Xeon)."]}}